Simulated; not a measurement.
{"formula": "Hf4NiSi", "space_group": "P4/mcc", "property": "Bader charges", "method": {"name": "r²SCAN, with Bader's analysis of the density", "program": "our DFT code", "known_error": "In our tests on over 100 crystals, our DFT code's and VASP's mean charges of an element differed by 0.01 e in the median, and by about 0.3 e at most, in perchlorates, where our DFT code's match a calculation with all the electrons."}, "notes": ["A Bader charge is not an oxidation state: in a salt it's usually smaller, and in an alloy it also counts how the atoms share the space.", "Our own script averages the atoms' charges, and gives any maximum of the density on a bond between two like atoms of a non-metal or metalloid to those atoms.", "Electrons between the atoms, as in an electride, count as an atom's unless the density has a maximum there.", "The values leave out spin–orbit coupling."], "caution": "The crystal's structure or ground state is in some doubt; see the notes after the results.", "structure": {"cell": {"a": 6.48, "c": 5.207}, "sites": [["Hf", "8m", 0.1555, 0.3352, 0], ["Ni", "2a", 0, 0, 0.25], ["Si", "2c", 0.5, 0.5, 0.25]], "relaxed_in": "r²SCAN", "starting_structure": "a calculated one from the Alexandria database"}, "values": {"mean_charges_e": {"Hf": 0.81, "Ni": -1.59, "Si": -1.66}, "mean_basin_volumes_Å3": {"Hf": 17.7, "Ni": 17.9, "Si": 20.6}}, "ground_state": {"method": "r²SCAN", "program": "our DFT code", "energy_above_hull_meV_per_atom": 40, "magnetic_order": "ferromagnetic", "kind_of_order_is_decided_in_this_method": false}, "notes_on_the_results": {"notes": ["The remaining notes are on the crystal's structure and ground state.", "The magnetic order is undecided, since a rougher run with opposed spins, which are slight within the atomic spheres, ended near or below parallel spins and wasn't followed up. DFT often gives a metal weak moments that the real one lacks, so this one's may not be real."]}, "run_times": {"this_property": ["Our DFT code, r²SCAN single point with Bader charges (12 atoms, 384 k-points, spin-polarised): 54 s on 16 vCPUs (AMD EPYC)."]}}